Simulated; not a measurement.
{"formula": "Ti4Fe5Al", "space_group": "P4/mmm", "property": "plasma frequency and Fermi velocity", "method": {"name": "r²SCAN", "program": "The DFT code and BoltzTraP2 26.3.1", "known_error": "In our tests on 28 metals, its plasma frequencies missed the measured ones by 13% in the median and were mostly too high, most of all in the magnets Fe and FeSn, at 1.7 and 2.6 times the measured."}, "notes": ["BoltzTraP2 interpolated the bands from 429 irreducible k-points. The sums over the Fermi surface are at 300 K, without spin–orbit coupling. The plasma frequency is Drude's, unscreened. All electrons are taken to have one mean free path λ, which isn't calculated. Correlations that make electrons heavier are left out.", "The remaining notes are on the crystal's structure and ground state.", "r²SCAN puts the magnetic metals Cr, Fe and Co too low in energy beside many of their compounds, so one that has been made can seem unstable, most of all where that element is among its competing phases."], "values": {"plasma_frequency_eV": 3.6, "rms_fermi_velocity_1e5_m_per_s": 5.38, "resistivity_times_mean_free_path_1e-16_ohm_m2": 20.8, "lowest_plasma_frequency_eV": 2.24, "highest_plasma_frequency_eV": 4.12, "resistivity_times_mean_free_path_along_best_axis_1e-16_ohm_m2": 16.0, "resistivity_times_mean_free_path_along_worst_axis_1e-16_ohm_m2": 50.4}, "structure": {"cell": {"a": 2.924, "c": 14.538}, "sites": [["Ti", "2g", 0, 0, 0.102], ["Ti", "2g", 0, 0, 0.306], ["Fe", "1c", 0.5, 0.5, 0], ["Fe", "2h", 0.5, 0.5, 0.2003], ["Fe", "2h", 0.5, 0.5, 0.4005], ["Al", "1b", 0, 0, 0.5]], "relaxed_in": "r²SCAN", "starting_structure": "a calculated one from the Alexandria database"}, "ground_state": {"method": "r²SCAN", "program": "dft", "energy_above_hull_meV_per_atom": 50, "magnetic_order": "none"}, "notes_on_the_results": {"notes": ["The plasma frequency is 4.12 eV in the ab plane and 2.24 along c, with a root mean square of 3.60. On their own k-mesh, these sums have 0.21 states per eV and atom at the Fermi level.", "The resistivity times λ is 16.0 × 10⁻¹⁶ Ω m² in the ab plane and 50.4 along c, with a harmonic mean of 20.8."]}, "run_times": {"this_property": ["r²SCAN single point with band energies (10 atoms, 507 k-points, bands at 77 k-points): 17 s on 4 vCPUs (AMD EPYC).", "r²SCAN single point with band energies, 4 runs (10 atoms, 507 k-points): from 9 s (bands at 180 k-points) to 13 s (bands at 320 k-points) on 16 vCPUs (AMD EPYC), summing to 46 s.", "BoltzTraP2, band interpolation and Boltzmann transport, 3 runs (10 atoms, 8 bands): from 5 s (77 irreducible k-points) to 6 s (429 irreducible k-points) on 4 vCPUs (AMD EPYC), summing to 17 s.", "Together these used 15 vCPU-minutes."]}}